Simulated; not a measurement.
{"formula": "BaIn2O4", "space_group": "P2_1/c", "property": "point defect", "of": {"defect": "interstitial Ba"}, "method": {"name": "r²SCAN supercell at one k-point, searched from several starting structures in PBEsol, relaxed in VASP, given its energies by single points in our DFT code, corrected for its size, and set against HSE06's band edges, with VASP's changes of energy in a larger supercell of 224 atoms", "program": "VASP 6.6.1 for the supercells' structures, with our DFT code for their energies, our DFT code for the band edges and the permittivity, and pydefect 0.10.1 for the correction", "known_error": "This sort of defect wasn't checked systematically, but donors' levels deeper than 0.1 eV were 0.4 eV from measured ones on average, and anion vacancies' 0.6 eV; formation energies were 0.5 eV off for Schottky and Frenkel pairs, nearly all in halides, and a like calculation of neutral oxygen vacancies was 0.8 eV off; those tests had no larger supercell. All those tests but the oxygen vacancies' had VASP's energies for the supercells, and not our DFT code's. The cells weren't relaxed again in our DFT code, which would usually change the energies only slightly."}, "notes": ["Charges from +2 to 0 were calculated, in a supercell of 112 atoms whose images lie 11.7 Å apart. There, at one mean-value k-point, away from Γ, VASP relaxed 63 defect structures with PBEsol, and then, with r²SCAN, the best at each charge that the defect held. A relaxation stops, often at its first step in the second functional, once it is predicted to gain under 4 meV more in the first or 8 meV in the second, and that gain is counted. One that runs out of steps may have up to 50 meV left. The size correction (after Kumagai and Oba) uses a static permittivity of 16 to 33 by axis.", "Only its likeliest places were calculated, so a lower one may have been missed. Only the nearest neighbours are listed, so longer bonds may be left out. HSE06 often makes so wide a gap too narrow, by a few tenths of an eV or, in the widest, by over 2 eV, so levels may lie further from one edge or both than is given, and one just inside the true gap may be missed. The edges' error also passes into the formation energies of charged states, and of those with a shallow or localised carrier.", "The remaining notes are on the crystal's structure and ground state.", "The gap of an oxide of Zn, Cd, In or tetravalent Sn in r²SCAN is often half the real one."], "caution": "Some of these results are doubtful; see the notes after them.", "values": {"host_band_gap_eV": 2.71, "stable_charges": [2, 1], "further_charges_may_be_stable": true, "transition_levels": [{"charges": "+2/+1", "above_valence_band_eV": null, "below_conduction_band_eV": null}], "formation_energy_with_fermi_level_at_valence_band_top_eV": {"+2": -0.77, "+1": null}, "formation_energy_with_fermi_level_in_mid_gap_eV": 1.94, "growth_for_these_energies": {"favours_the_defect": "most", "chemical_potentials_from_elements_at_0_K_eV": {"Ba": -2.74}, "in_equilibrium_with": ["solid In₂O₃ from the Materials Project", "solid Ba₂In₂O₅ from the Materials Project", "solid InO from Alexandria"]}, "opposite_growth": {"chemical_potentials_from_elements_at_0_K_eV": {"Ba": -4.7}, "in_equilibrium_with": ["O₂ gas at 1000 K and 1 bar", "solid In₂O₃ from the Materials Project", "solid Ba₂In₂O₅ from the Materials Project"], "adds_to_formation_energy_eV": 1.97}, "unpaired_electrons": {"+2": 0, "+1": 1}}, "structure": {"cell": {"a": 10.424, "b": 5.847, "c": 14.478, "beta": 110.06}, "sites": [["Ba", "4e", 0.0799, 0.2438, 0.4384], ["Ba", "4e", 0.2461, 0.7436, 0.3092], ["In", "4e", 0.0821, 0.2433, 0.1864], ["In", "4e", 0.2729, 0.7496, 0.5701], ["In", "4e", 0.3784, 0.2457, 0.6929], ["In", "4e", 0.4445, 0.2462, 0.4462], ["O", "4e", 0.0089, 0.0175, 0.2677], ["O", "4e", 0.0914, 0.6948, 0.4463], ["O", "4e", 0.1881, 0.0419, 0.6149], ["O", "4e", 0.2155, 0.5069, 0.6543], ["O", "4e", 0.2833, 0.2025, 0.8168], ["O", "4e", 0.367, 0.5755, 0.9803], ["O", "4e", 0.419, 0.0523, 0.065], ["O", "4e", 0.4614, 0.5958, 0.1917]], "relaxed_in": "r²SCAN", "starting_structure": "a calculated one from the Materials Project"}, "ground_state": {"method": "r²SCAN", "program": "our DFT code", "energy_above_hull_meV_per_atom": 20, "magnetic_order": "none"}, "notes_on_the_results": {"notes": ["Aligned by the mean electrostatic potential, HSE06's valence-band top lies 0.72 eV below r²SCAN's, and its conduction-band bottom 0.16 eV above r²SCAN's, whose gap is 1.83 eV with the supercell's settings. Unless it is said below, a deep level stays put while those edges move, so its depth changes by that edge's shift.", "The formation energies and levels are from single points in our DFT code with r²SCAN, at the same k-point, on the structures that VASP relaxed: the perfect cell's and the defect's at a charge of +2, and also as the trapped electron distorts it. The elements' energies are our DFT code's too, as the chemical potentials are. The structures, the spins, the orbitals that decide which states count, the band masses, the changes in the larger supercell and the relaxation that follows a capture are VASP's. So are r²SCAN's own gap and band edges above.", "With r²SCAN, VASP also relaxed the states that are stable or nearly so in a larger supercell, of 224 atoms whose images lie 14.7 Å apart, and corrected them likewise. That changed their energies by −0.10 eV at +2 and −0.13 eV at +1 with the electron trapped. The results include those changes, while the structures, the relaxation that follows a capture and any other state's energy are the first cell's. Counting from the valence-band top, the first cell alone gave (+2/+1) at 2.05 eV; (+1/0) not settled. Not all of that is settled. A still larger cell might move the formation energy by up to as much again, either way.", "It isn't known whether the defect can turn negative.", "At a charge of +2, it has 6 O at 2.38 to 2.84 Å and 1 In at 2.87 Å, and one In atom has moved 1.9 Å away from it. At a charge of +1 the defect has the localised electron. 26% of its orbital is on one In, with 34% in all on three O and 8% on another In nearby. The first In's 5 bonds to O, of 2.07 to 2.24 Å, change by between −0.01 and +1.42 Å. The In moves 0.79 Å relative to those neighbours.", "From its element at 0 K, whatever else that would form, it costs 2.74 eV less.", "The following capture's numbers are only for information, and aren't settled, since the energy of one of its two charges isn't. At a charge of +1 the defect can capture a hole from the valence-band top, which frees 2.02 eV. The atoms then move, by 15.4 amu^½ Å in mass-weighted distance, and give 1.20 eV to phonons, so the emission peaks at 0.82 eV. Of that relaxation, 0.30 eV is the correction for the cell's size, mostly for the ions' polarisation beyond it. The motion and its forces are only those within the cell. By the forces that set off that motion, the phonons' mean energy is 43 meV, and so the Huang–Rhys factor is 28. That makes the band 0.53 eV wide at half its height in the cold, and 0.65 eV at 300 K. The two states' parabolas cross 0.14 eV up, which is the classical barrier to capture without light. Any error in HSE06's gap passes into these energies.", "At a charge of +1 the electron is loosely trapped. In our tests such ones came out up to 1.1 eV deeper than in HSE06, so that charge's energy and levels aren't settled. Whether a charge more negative than +1 is stable isn't known, since that turns on an energy that this method can't give.", "These numbers aren't settled, and are only for information. With the Fermi level at the valence-band top, the formation energy came out at 1.25 eV at a charge of +1 and 3.95 eV or less at 0. A bound isn't a run's energy, but that of the next charge with a weakly bound carrier added. A localised carrier's energy is from an orbital of the distorted cell without it, and moves with its band edge from r²SCAN to HSE06. Counted from the valence-band top, the runs put the level (+2/+1) at 2.02 eV.", "O₂ is taken as no richer than at 1000 K and 1 bar, and all else is at 0 K. With the Fermi level less than 0.38 eV above the valence-band top its energy is below zero, so it would form until it had pushed the Fermi level back.", "The remaining notes are on the crystal's structure and ground state.", "The crystal lies 20 meV per atom above another structure of this formula, one from OQMD in space group P2_1/m."]}, "run_times": {"this_property": ["Our DFT code, r²SCAN single point (56 atoms, 12 k-points): 59 s on 4 vCPUs (Intel Xeon Platinum 8124M).", "Our DFT code, HSE06 single point with band energies (56 atoms, 12 k-points, bands at 7 k-points): 13 min on 32 vCPUs (Intel Xeon).", "Our DFT code, r²SCAN single point with band energies (56 atoms, 30 k-points, bands at 4 k-points): 38 s on 4 vCPUs (Intel Xeon 6975P-C).", "Our DFT code, r²SCAN DFPT Γ-point phonons, permittivity and Born charges with their ground state (56 atoms, 18 k-points, further k-points of its own for the field's response): 10 min on 16 vCPUs (AMD EPYC).", "pydefect, finite-size charge corrections, 43 runs: 2 to 9 s each on 4 vCPUs, summing to 2.0 min.", "Our DFT code, r²SCAN single point, 3 runs (1 k-point): from 1.9 min (113 atoms, charged cell) to 2.5 min (112 atoms) on 4 vCPUs (Intel Xeon), summing to 6.7 min.", "Our DFT code, r²SCAN single point with band energies (56 atoms, 30 k-points, bands at 12 k-points): 2.3 min on 4 vCPUs (Intel Xeon).", "Its runs, timed or not, include those on the perfect crystal, and any on an element, but not those behind its hull of competing phases."]}}